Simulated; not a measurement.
{"formula": "LiSrRu2O8", "space_group": "C2/m", "property": "plasma frequency and Fermi velocity", "method": {"name": "r²SCAN", "program": "The DFT code and BoltzTraP2 26.3.1", "known_error": "In our tests on 28 metals, its plasma frequencies missed the measured ones by 13% in the median and were mostly too high, most of all in the magnets Fe and FeSn, at 1.7 and 2.6 times the measured."}, "notes": ["BoltzTraP2 interpolated the bands from 865 irreducible k-points. The sums over the Fermi surface are at 300 K, without spin–orbit coupling. The plasma frequency is Drude's, unscreened. All electrons are taken to have one mean free path λ, which isn't calculated. Correlations that make electrons heavier are left out.", "These are the figures of the magnetic order that is given, and can change much with that order.", "The remaining notes are on the crystal's structure and ground state.", "Without a U, r²SCAN can turn an insulating oxide or halide with moments into a metal.", "r²SCAN can give a metal moments that are too large, or that the real one lacks, and can choose the wrong order."], "caution": "The crystal's structure or ground state is in some doubt; see the notes after the results.", "structure": {"cell": {"a": 8.332, "b": 5.833, "c": 7.346, "beta": 94.36}, "sites": [["Li", "2a", 0, 0, 0], ["Sr", "2c", 0, 0, 0.5], ["Ru", "4i", 0.3778, 0, 0.2206], ["O", "4i", 0.2429, 0, 0.0325], ["O", "4i", 0.2976, 0, 0.4351], ["O", "8j", 0.0072, 0.2478, 0.7833]], "relaxed_in": "r²SCAN", "starting_structure": "a calculated one from the Alexandria database"}, "values": {"plasma_frequency_eV": 0.7, "rms_fermi_velocity_1e5_m_per_s": 0.99, "resistivity_times_mean_free_path_1e-16_ohm_m2": 104, "lowest_plasma_frequency_eV": 0.5, "highest_plasma_frequency_eV": 0.89, "resistivity_times_mean_free_path_along_best_axis_1e-16_ohm_m2": 67.9, "resistivity_times_mean_free_path_along_worst_axis_1e-16_ohm_m2": 197, "spin_polarisation_of_current_percent": 100}, "ground_state": {"method": "r²SCAN", "program": "dft", "energy_above_hull_meV_per_atom": 96, "magnetic_order": "ferromagnetic", "kind_of_order_is_decided_in_this_method": false}, "notes_on_the_results": {"notes": ["The plasma frequency is 0.89 eV at 5° from the normal to the ab plane, 0.66 along b and 0.50 at 5° from a, with a root mean square of 0.70.", "The resistivity times λ is 67.9 × 10⁻¹⁶ Ω m² at 5° from the normal to the ab plane, 111 along b and 197 at 5° from a, with a harmonic mean of 104.", "The mean plasma frequency is 0.70 eV for the majority spin and 0.00 eV for the minority spin, which add in squares. In these sums the two spins have 0.29 and 0.00 states per eV and atom. With one relaxation time, the current's spin polarisation is 100%, in favour of the majority spin.", "The remaining notes are on the crystal's structure and ground state.", "The magnetic order is undecided, since the lowest states are too close to rank with confidence.", "The ground state leaves out spin–orbit coupling, which is strong on Ru, and can change or remove the moments, and with them the order and any gap."]}, "run_times": {"this_property": ["r²SCAN single point with band energies, 5 runs (12 atoms, 1,024 k-points, spin-polarised): from 19 s (bands at 115 k-points) to 26 s (bands at 320 k-points) on 16 vCPUs (AMD EPYC), summing to 1.9 min.", "BoltzTraP2, band interpolation and Boltzmann transport, 3 runs (12 atoms, 4 bands): from 4 s (115 irreducible k-points) to 5 s (865 irreducible k-points) on 4 vCPUs (AMD EPYC), summing to 13 s.", "Together these used 31 vCPU-minutes."]}}